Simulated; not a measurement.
{"material": "La₀.₅Y₀.₅ScO₃/KNbO₃ on SrTiO₃(001)", "family": "junctions of perovskite oxides", "design": {"substrate": "SrTiO3", "face": "001", "first": "La0.5Y0.5ScO3", "second": "KNbO3"}, "junction": "La₀.₅Y₀.₅ScO₃/KNbO₃ on SrTiO₃(001)", "structure": "perovskite", "substrate": "SrTiO₃", "face": "(001)", "method": {"program": "dft", "version": "0.2.0 for most permittivities and relaxations of superlattices", "settings": "PAW at 520 eV. Each layer is relaxed in r²SCAN as a strained bulk crystal. Its band edges are those of a dielectric-dependent hybrid, which is PBE0 with its share of exact exchange set once to the inverse of the layer's electronic permittivity in r²SCAN. r²SCAN adds the shifts from a finer k-mesh and from spin–orbit coupling. The potentials at the atoms of an r²SCAN superlattice line up the two layers, whose middles are held while the interfaces relax, and the barriers are the mean of its two interfaces'."}, "check_against_measurements": {"summary": "The barrier for holes was compared with five measured junctions (Schafranek et al., 2011; Treske et al., 2015; Baniecki et al., 2017; Kim et al., 2019; Hoffmann et al., 2026), which are too few for a verdict. Two of the five are photoemission values that their authors think 0.3 and 0.4 eV too small, and two more junctions were left out since laboratories disagree. Its mean error was 0.58 eV in a value, more than the measured values' mean size of 0.34 eV, and 0.43 eV in a change between two junctions, which beats predicting no change (0.73 eV) only through one of the five. Two barriers calculated as 1.1 eV were measured as 0.16 and 0.30 eV, and one calculated as −0.54 eV as 0.15 eV. HSE06, which hadn't been chosen beforehand, did better on the same five, with 0.37 eV in a value and 0.16 eV in a change. The barrier for electrons did worse than predicting no change, with a mean error of 1.2 eV on six junctions, whose values were derived from valence offsets and gaps, or from tunnelling fits that their authors call underestimates (Kim et al., 2017 and 2019; Cho et al., 2021). Alloys and the gaps are unchecked.", "properties": {"barrier for holes": {"bar": "missed, with too few cases, an error in a change of 0.43 eV, against a bar of 0.35 and 0.73 for predicting no change, and an error in a value of 0.58 eV, against a bar of 0.17", "least_change_taken_as_resolved": "0.75 eV"}}, "failed": {"barrier for electrons": "an error in a change of 0.83 eV, against a bar of 0.13 and 0.27 for predicting no change"}}, "warnings": "An alloy is one small ordered cell, the interfaces are undoped, and the atoms don't vibrate. Whether a layer could be grown, or would relax its strain, separate or take another structure, is untested. Each bulk layer keeps a centre of inversion, so a ferroelectric is calculated unpolarised. The superlattice's free planes can polarise. In five junctions with a titanate, barring their moves in the plane changed the r²SCAN line-up by up to 0.05 eV. Relaxed in the DFT code's r²SCAN, eleven alloys' lattice constants lay from 0.1% below to 0.8% above the interpolated ones, so an alloy's strains can be out by that much. Two B cations in equal amounts are in rock-salt order, whose gap may be far from a random alloy's. The layers share an AO plane at one interface and a BO₂ plane at the other, and the barriers are the mean of the two. Those planes leave no charge even where the cations' valences differ, so any electron gas is left out.", "definitions": "The barrier for electrons is the second layer's conduction edge less the first's, and that for holes is the first's valence edge less the second's. Of the four methods, the last is the result, and the only one that the check against measurements speaks of. The substrate only sets the lattice in the plane. Strain is positive under tension, against a lattice that in an alloy is interpolated linearly between calculated ones.", "barriers_from_the_first_layer_into_the_second_eV": {"r²SCAN": {"electrons": -2.942, "holes": 0.338}, "HSE06": {"electrons": -3.337, "holes": 0.327}, "dielectric-dependent hybrid": {"electrons": -3.413, "holes": 0.072}, "that hybrid with spin–orbit coupling": {"electrons": -3.456, "holes": 0.073}}, "calculated_alignment": "between straddling and staggered, as one barrier is under 0.1 eV", "layers": [{"material": "La₀.₅Y₀.₅ScO₃", "is_an_ordered_model_of_an_alloy": true, "strains_along_the_cell_vectors_in_the_plane_percent": [-2.28, -2.28], "principal_strains_in_the_plane_percent": [-2.28, -2.28], "strain_along_the_growth_percent": 2.45, "mean_bonds_A": {"Sc–O": 2.086}, "mean_B_O_B_angles_degrees": {"in the plane": 143.7, "across the plane": 145.1}, "electronic_permittivity_r2scan": 4.5, "share_of_exact_exchange": 0.222, "orbitals_of_the_edges_r2scan": {"valence": {"O 2p": 0.953, "La 5p": 0.012, "La 5d": 0.013, "Y 4d": 0.013}, "conduction": {"O 2p": 0.041, "Sc 3d": 0.682, "La 5d": 0.116, "La 4f": 0.143, "Y 4d": 0.017}}, "gap_eV": {"r²SCAN": 4.606, "HSE06": 5.904, "dielectric-dependent hybrid": 6.369, "that hybrid with spin–orbit coupling": 6.366}, "structure_before_relaxing_A": {"symbols": ["O", "O", "O", "O", "O", "O", "O", "O", "O", "O", "O", "O", "Sc", "Sc", "Sc", "Sc", "La", "Y", "La", "Y"], "cell": [[5.524, 0.0, 0.0], [0.0, 5.524, 0.0], [0.0, 0.0, 8.106505]], "positions": [[1.2429, 1.5191, -0.202651], [4.0049, 1.2429, 0.202651], [1.5191, 4.2811, -0.202651], [4.2811, 4.0049, 0.202651], [0.276216, 0.0, 2.026626], [2.485784, 2.762, 2.026626], [1.2429, 1.5191, 4.255904], [4.0049, 1.2429, 3.850601], [1.5191, 4.2811, 4.255904], [4.2811, 4.0049, 3.850601], [-0.276216, 0.0, 6.079879], [3.038216, 2.762, 6.079879], [0.0, 0.0, 0.0], [2.762, 2.762, 0.0], [0.0, 0.0, 4.053253], [2.762, 2.762, 4.053253], [2.762, 0.0, 2.026626], [0.0, 2.762, 2.026626], [2.762, 0.0, 6.079879], [0.0, 2.762, 6.079879]]}, "structure_after_relaxing_A": {"symbols": ["O", "O", "O", "O", "O", "O", "O", "O", "O", "O", "O", "O", "Sc", "Sc", "Sc", "Sc", "La", "Y", "La", "Y"], "cell": [[5.524, 0.0, 0.0], [0.0, 5.524, 0.0], [0.0, 0.0, 8.191244]], "positions": [[1.080465, 1.686307, 7.646331], [3.872689, 1.1142, 0.448988], [1.651311, 4.4098, 7.742255], [4.443535, 3.837693, 0.544913], [0.519172, 0.286099, 2.047811], [2.080439, 2.890393, 2.047811], [1.080465, 1.686307, 4.640535], [3.872689, 1.1142, 3.646633], [1.651311, 4.4098, 4.54461], [4.443535, 3.837693, 3.550709], [5.004828, -0.286099, 6.143433], [3.443561, 2.633607, 6.143433], [0.0, -0.0, -0.0], [2.762, 2.762, -0.0], [0.0, -0.0, 4.095622], [2.762, 2.762, 4.095622], [2.821153, -0.246519, 2.047811], [-0.108766, 2.486985, 2.047811], [2.702847, 0.246519, 6.143433], [0.108766, 3.037015, 6.143433]]}}, {"material": "KNbO₃", "is_an_ordered_model_of_an_alloy": false, "strains_along_the_cell_vectors_in_the_plane_percent": [-2.26, -2.26], "principal_strains_in_the_plane_percent": [-2.26, -2.26], "strain_along_the_growth_percent": 0.91, "mean_bonds_A": {"Nb–O": 1.974}, "mean_B_O_B_angles_degrees": {"in the plane": 179.7, "across the plane": 179.9}, "electronic_permittivity_r2scan": 5.63, "share_of_exact_exchange": 0.178, "orbitals_of_the_edges_r2scan": {"valence": {"O 2p": 0.999}, "conduction": {"Nb 4d": 1.0}}, "gap_eV": {"r²SCAN": 2.002, "HSE06": 2.894, "dielectric-dependent hybrid": 3.028, "that hybrid with spin–orbit coupling": 2.983}, "structure_before_relaxing_A": {"symbols": ["O", "O", "O", "O", "O", "O", "O", "O", "O", "O", "O", "O", "Nb", "Nb", "Nb", "Nb", "K", "K", "K", "K"], "cell": [[5.524, 0.0, 0.0], [0.0, 5.524, 0.0], [0.0, 0.0, 8.102603]], "positions": [[1.2429, 1.5191, -0.202594], [4.0049, 1.2429, 0.202594], [1.5191, 4.2811, -0.202594], [4.2811, 4.0049, 0.202594], [0.276161, 0.0, 2.025651], [2.485839, 2.762, 2.025651], [1.2429, 1.5191, 4.253895], [4.0049, 1.2429, 3.848708], [1.5191, 4.2811, 4.253895], [4.2811, 4.0049, 3.848708], [-0.276161, 0.0, 6.076952], [3.038161, 2.762, 6.076952], [0.0, 0.0, 0.0], [2.762, 2.762, 0.0], [0.0, 0.0, 4.051302], [2.762, 2.762, 4.051302], [2.762, 0.0, 2.025651], [0.0, 2.762, 2.025651], [2.762, 0.0, 6.076952], [0.0, 2.762, 6.076952]]}, "structure_after_relaxing_A": {"symbols": ["O", "O", "O", "O", "O", "O", "O", "O", "O", "O", "O", "O", "Nb", "Nb", "Nb", "Nb", "K", "K", "K", "K"], "cell": [[5.524, 0.0, 0.0], [0.0, 5.524, 0.0], [0.0, 0.0, 8.064634]], "positions": [[1.378053, 1.383935, 8.0637], [4.140053, 1.378065, 0.000934], [1.383947, 4.145935, 8.0637], [4.145947, 4.140065, 0.000934], [0.001094, 0.00026, 2.016159], [2.760906, 2.76226, 2.016159], [1.378053, 1.383935, 4.033251], [4.140053, 1.378065, 4.031383], [1.383947, 4.145935, 4.033251], [4.145947, 4.140065, 4.031383], [5.522906, -0.00026, 6.048476], [2.763094, 2.76174, 6.048476], [0.0, -0.0, 0.0], [2.762, 2.762, 0.0], [0.0, -0.0, 4.032317], [2.762, 2.762, 4.032317], [2.762119, 2.6e-05, 2.016159], [-0.000119, 2.762026, 2.016159], [2.761881, -2.6e-05, 6.048476], [0.000119, 2.761974, 6.048476]]}}], "superlattice": {"thicknesses_A": {"KNbO₃": 22.2, "La₀.₅Y₀.₅ScO₃": 26.6}, "atoms_held": [1, 3, 6, 8, 11, 14, 17, 20, 23, 26, 29, 31, 34, 36, 39, 42, 45, 48, 51, 53, 56, 59, 63, 66, 70, 73, 76, 79, 82, 85, 89, 92, 95, 98, 102, 105, 108, 111, 115, 118], "structure_before_relaxing_A": {"symbols": ["O", "O", "O", "O", "O", "O", "O", "O", "O", "O", "O", "O", "O", "O", "O", "O", "O", "O", "O", "O", "O", "O", "O", "O", "O", "O", "O", "O", "O", "O", "O", "O", "O", "Nb", "Nb", "Nb", "Nb", "Nb", "Nb", "Nb", "Nb", "Nb", "Nb", "Nb", "K", "K", "K", "K", "K", "K", "K", "K", "K", "K", "K", "O", "O", "O", "O", "O", "O", "O", "O", "O", "O", "O", "O", "O", "O", "O", "O", "O", "O", "O", "O", "O", "O", "O", "O", "O", "O", "O", "O", "O", "O", "O", "O", "O", "O", "O", "O", "O", "O", "O", "Sc", "Sc", "Sc", "Sc", "Sc", "Sc", "Sc", "Sc", "Sc", "Sc", "Sc", "Sc", "Sc", "La", "La", "La", "Y", "Y", "Y", "La", "La", "La", "La", "Y", "Y", "Y"], "cell": [[5.524, 0.0, 0.0], [0.0, 5.524, 0.0], [0.0, 0.0, 48.799286]], "positions": [[1.378053, 1.383935, 48.798352], [1.378053, 1.383935, 8.0637], [1.378053, 1.383935, 16.128334], [4.140053, 1.378065, 8.065568], [4.140053, 1.378065, 16.130202], [1.383947, 4.145935, 48.798352], [1.383947, 4.145935, 8.0637], [1.383947, 4.145935, 16.128334], [4.145947, 4.140065, 8.065568], [4.145947, 4.140065, 16.130202], [0.001094, 0.00026, 2.016159], [0.001094, 0.00026, 10.080793], [0.001094, 0.00026, 18.145427], [2.760906, 2.76226, 2.016159], [2.760906, 2.76226, 10.080793], [2.760906, 2.76226, 18.145427], [1.378053, 1.383935, 4.033251], [1.378053, 1.383935, 12.097885], [1.378053, 1.383935, 20.162519], [4.140053, 1.378065, 4.031383], [4.140053, 1.378065, 12.096017], [4.140053, 1.378065, 20.160651], [1.383947, 4.145935, 4.033251], [1.383947, 4.145935, 12.097885], [1.383947, 4.145935, 20.162519], [4.145947, 4.140065, 4.031383], [4.145947, 4.140065, 12.096017], [4.145947, 4.140065, 20.160651], [5.522906, 5.52374, 6.048476], [5.522906, 5.52374, 14.11311], [2.763094, 2.76174, 6.048476], [2.763094, 2.76174, 14.11311], [2.763094, 2.76174, 22.177744], [0.0, 0.0, -0.0], [0.0, 0.0, 8.064634], [0.0, 0.0, 16.129268], [2.762, 2.762, 8.064634], [2.762, 2.762, 16.129268], [0.0, 0.0, 4.032317], [0.0, 0.0, 12.096951], [0.0, 0.0, 20.161585], [2.762, 2.762, 4.032317], [2.762, 2.762, 12.096951], [2.762, 2.762, 20.161585], [2.762119, 2.6e-05, 2.016159], [2.762119, 2.6e-05, 10.080793], [2.762119, 2.6e-05, 18.145427], [5.523881, 2.762026, 2.016159], [5.523881, 2.762026, 10.080793], [5.523881, 2.762026, 18.145427], [2.761881, 5.523974, 6.048476], [2.761881, 5.523974, 14.11311], [0.000119, 2.761974, 6.048476], [0.000119, 2.761974, 14.11311], [0.000119, 2.761974, 22.177744], [1.080465, 1.686307, 23.680642], [1.080465, 1.686307, 31.871886], [1.080465, 1.686307, 40.06313], [3.872689, 1.1142, 24.674543], [3.872689, 1.1142, 32.865787], [3.872689, 1.1142, 41.057031], [3.872689, 1.1142, 0.448988], [1.651311, 4.4098, 23.776566], [1.651311, 4.4098, 31.96781], [1.651311, 4.4098, 40.159054], [4.443535, 3.837693, 24.770468], [4.443535, 3.837693, 32.961712], [4.443535, 3.837693, 41.152956], [4.443535, 3.837693, 0.544913], [0.519172, 0.286099, 26.273366], [0.519172, 0.286099, 34.46461], [0.519172, 0.286099, 42.655854], [2.080439, 2.890393, 26.273366], [2.080439, 2.890393, 34.46461], [2.080439, 2.890393, 42.655854], [1.080465, 1.686307, 28.86609], [1.080465, 1.686307, 37.057334], [1.080465, 1.686307, 45.248578], [3.872689, 1.1142, 27.872188], [3.872689, 1.1142, 36.063432], [3.872689, 1.1142, 44.254676], [1.651311, 4.4098, 28.770165], [1.651311, 4.4098, 36.961409], [1.651311, 4.4098, 45.152653], [4.443535, 3.837693, 27.776264], [4.443535, 3.837693, 35.967508], [4.443535, 3.837693, 44.158752], [5.004828, 5.237901, 22.177744], [5.004828, 5.237901, 30.368988], [5.004828, 5.237901, 38.560232], [5.004828, 5.237901, 46.751476], [3.443561, 2.633607, 30.368988], [3.443561, 2.633607, 38.560232], [3.443561, 2.633607, 46.751476], [0.0, 0.0, 24.225555], [0.0, 0.0, 32.416799], [0.0, 0.0, 40.608043], [2.762, 2.762, 24.225555], [2.762, 2.762, 32.416799], [2.762, 2.762, 40.608043], [2.762, 2.762, 0.0], [0.0, 0.0, 28.321177], [0.0, 0.0, 36.512421], [0.0, 0.0, 44.703665], [2.762, 2.762, 28.321177], [2.762, 2.762, 36.512421], [2.762, 2.762, 44.703665], [2.821153, 5.277481, 26.273366], [2.821153, 5.277481, 34.46461], [2.821153, 5.277481, 42.655854], [5.415234, 2.486985, 26.273366], [5.415234, 2.486985, 34.46461], [5.415234, 2.486985, 42.655854], [2.702847, 0.246519, 22.177744], [2.702847, 0.246519, 30.368988], [2.702847, 0.246519, 38.560232], [2.702847, 0.246519, 46.751476], [0.108766, 3.037015, 30.368988], [0.108766, 3.037015, 38.560232], [0.108766, 3.037015, 46.751476]]}, "structure_after_relaxing_A": {"symbols": ["O", "O", "O", "O", "O", "O", "O", "O", "O", "O", "O", "O", "O", "O", "O", "O", "O", "O", "O", "O", "O", "O", "O", "O", "O", "O", "O", "O", "O", "O", "O", "O", "O", "Nb", "Nb", "Nb", "Nb", "Nb", "Nb", "Nb", "Nb", "Nb", "Nb", "Nb", "K", "K", "K", "K", "K", "K", "K", "K", "K", "K", "K", "O", "O", "O", "O", "O", "O", "O", "O", "O", "O", "O", "O", "O", "O", "O", "O", "O", "O", "O", "O", "O", "O", "O", "O", "O", "O", "O", "O", "O", "O", "O", "O", "O", "O", "O", "O", "O", "O", "O", "Sc", "Sc", "Sc", "Sc", "Sc", "Sc", "Sc", "Sc", "Sc", "Sc", "Sc", "Sc", "Sc", "La", "La", "La", "Y", "Y", "Y", "La", "La", "La", "La", "Y", "Y", "Y"], "cell": [[5.524, 0.0, 0.0], [0.0, 5.524, 0.0], [0.0, 0.0, 48.799286]], "positions": [[1.090868, 1.55953, 48.266246], [1.378053, 1.383935, 8.0637], [1.382589, 1.378071, 16.09777], [4.140053, 1.378065, 8.065568], [4.148691, 1.395083, 16.144061], [1.527933, 4.348964, 48.310122], [1.383947, 4.145935, 8.0637], [1.369992, 4.140636, 16.102384], [4.145947, 4.140065, 8.065568], [4.129499, 4.156309, 16.139831], [0.142266, 0.014257, 1.945452], [0.001094, 0.00026, 10.080793], [0.053355, 0.007076, 18.135392], [2.684807, 2.753375, 2.074652], [2.760906, 2.76226, 10.080793], [2.687704, 2.769835, 18.131943], [1.393581, 1.3531, 4.076159], [1.378053, 1.383935, 12.097885], [1.281247, 1.476445, 20.292229], [4.165189, 1.361226, 4.000384], [4.140053, 1.378065, 12.096017], [3.954987, 1.206918, 20.068224], [1.374045, 4.127608, 4.070316], [1.383947, 4.145935, 12.097885], [1.55882, 4.335142, 20.333175], [4.15898, 4.143806, 3.995686], [4.145947, 4.140065, 12.096017], [4.313895, 3.981593, 20.023089], [5.512291, 5.517127, 6.041945], [5.522906, 5.52374, 14.11311], [2.7824, 2.758083, 6.077216], [2.763094, 2.76174, 14.11311], [2.980863, 2.717153, 22.072772], [-0.059156, 0.007092, 0.035332], [0.0, 0.0, 8.064634], [-0.001107, -0.005924, 16.120128], [2.762, 2.762, 8.064634], [2.75346, 2.757015, 16.12002], [0.029363, -0.01349, 4.098215], [0.0, 0.0, 12.096951], [-0.050247, 0.077186, 20.160169], [2.778337, 2.746397, 3.973137], [2.762, 2.762, 12.096951], [2.784274, 2.865077, 20.159434], [2.784211, -0.041296, 2.05803], [2.762119, 2.6e-05, 10.080793], [2.745495, 0.011983, 18.090125], [5.531949, 2.732062, 2.04514], [5.523881, 2.762026, 10.080793], [5.523707, 2.758656, 18.091841], [2.771994, 5.517202, 6.057263], [2.761881, 5.523974, 14.11311], [0.00631, 2.75542, 6.056617], [0.000119, 2.761974, 14.11311], [0.034551, 2.860272, 22.270085], [1.281395, 1.494176, 23.921634], [1.080465, 1.686307, 31.871886], [1.079819, 1.687174, 40.052897], [3.956554, 1.093102, 24.559688], [3.872689, 1.1142, 32.865787], [3.870984, 1.123917, 41.049344], [3.891859, 1.042933, 0.012072], [1.807803, 4.456916, 23.944822], [1.651311, 4.4098, 31.96781], [1.644682, 4.412895, 40.15611], [4.472468, 3.812386, 24.840689], [4.443535, 3.837693, 32.961712], [4.433398, 3.848345, 41.150035], [4.485459, 3.869526, 0.010937], [0.514867, 0.242081, 26.327404], [0.519172, 0.286099, 34.46461], [0.505959, 0.301669, 42.631575], [2.117986, 2.877862, 26.323537], [2.080439, 2.890393, 34.46461], [2.067588, 2.887868, 42.625382], [1.094307, 1.681343, 28.871855], [1.080465, 1.686307, 37.057334], [1.035289, 1.718446, 45.223957], [3.892822, 1.116369, 27.875042], [3.872689, 1.1142, 36.063432], [3.837798, 1.103648, 44.255498], [1.659556, 4.399066, 28.801173], [1.651311, 4.4098, 36.961409], [1.670959, 4.456727, 45.046896], [4.466902, 3.824539, 27.815754], [4.443535, 3.837693, 35.967508], [4.442527, 3.830199, 44.171612], [5.21598, 5.487823, 22.093953], [5.004806, 5.237484, 30.38544], [5.004828, 5.237901, 38.560232], [5.076826, 5.295419, 46.697849], [3.454252, 2.627591, 30.385369], [3.443561, 2.633607, 38.560232], [3.336593, 2.668731, 46.680165], [0.073601, -0.073801, 24.301888], [0.0, 0.0, 32.416799], [-0.006816, 0.007675, 40.592953], [2.753075, 2.737615, 24.324787], [2.762, 2.762, 32.416799], [2.758291, 2.764518, 40.591999], [2.786357, 2.789791, -0.044919], [0.009837, -0.011427, 28.348078], [0.0, 0.0, 36.512421], [0.00026, 0.014907, 44.654896], [2.787915, 2.765851, 28.349746], [2.762, 2.762, 36.512421], [2.716004, 2.76248, 44.659005], [2.850297, 5.296918, 26.258523], [2.821153, 5.277481, 34.46461], [2.808271, 5.277398, 42.636765], [5.458707, 2.463349, 26.318962], [5.415234, 2.486985, 34.46461], [5.402122, 2.498365, 42.643435], [2.705668, 0.219535, 22.322772], [2.707602, 0.24698, 30.379003], [2.702847, 0.246519, 38.560232], [2.708038, 0.224971, 46.684009], [0.117904, 3.037669, 30.367497], [0.108766, 3.037015, 38.560232], [0.010722, 3.04219, 46.742531]]}}, "run_times": ["r²SCAN relaxation of a strained layer in the DFT code, 4 runs (20 atoms): 18 to 45 s each on 16 vCPUs (AMD EPYC).", "r²SCAN bands and permittivity of a strained layer in the DFT code, 2 runs (20 atoms): 104 to 143 s each on 16 vCPUs (Intel Xeon).", "r²SCAN, HSE06, dielectric-dependent hybrid and spin–orbit levels of a strained layer in the DFT code, 2 runs (20 atoms): 104 to 190 s each on 16 vCPUs (AMD EPYC).", "r²SCAN relaxation of the superlattice (120 atoms): 242 s on 16 vCPUs (AMD EPYC)."]}